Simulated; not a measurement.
{"formula": "CuI", "space_group": "F-43m", "property": "the thermal expansion, the Grüneisen parameter, and the volume and bulk modulus when warm", "method": {"name": "quasi-harmonic phonons, starting from the crystal as relaxed in r²SCAN+rVV10", "program": "The DFT code; the learned potential PET-OMAD; the learned potential PET-MAD; the learned potential PET-OMat", "settings": {"functional": "PBEsol", "axes": false}, "run_in": "PBEsol", "by_quantity": ["bulk modulus: PBEsol, Reuss's bound at 300 K, on the crystal relaxed again in that", "Grüneisen parameter, linear thermal expansion: PBEsol, quasi-harmonic to first order, at 300 K, on the crystal relaxed again in that", "heat capacity: PBEsol, quasi-harmonic to first order, at constant pressure, with the electrons' part, if any, at 300 K, on the crystal relaxed again in that", "mean linear thermal expansion: PBEsol, quasi-harmonic to first order, on the crystal relaxed again in that"], "in_general": "Phonons at a few wavevectors are calculated with the crystal pulled and pushed, after relaxing it in the chosen functional. Grüneisen's relation gives the expansion, at the volume of 0 K. Further anharmonicity and magnetic disorder are left out. For 50 simple crystals at 300 K, PBEsol and r²SCAN were typically 5–10% off measurement, and one time in ten a quarter off (Adachi, 2009; Corruccini and Gniewek, 1961; others). The DFT code gives the forces and stresses. Our own scripts take the compliance and the phonons by finite differences, and sum over the modes. Learned potentials, on structures that they relaxed, usually guide the choice of wavevectors and swelling.", "caveats": ["Learned potentials only chose its wavevectors and screened its stability.", "Here the full approximation takes each frequency as a straight line in the strain. In our test on seven cubic crystals, a fifth to a third of its rise over the first-order value came from that simplification.", "This first-order formula was chosen here over the full quasi-harmonic one because it matched measured expansions better, and this crystal may have been among those compared."]}, "caution": "Some of these results are doubtful; see the notes after them.", "structure": {"cell": {"a": 5.981}, "sites": [["Cu", "4a", 0, 0, 0], ["I", "4c", 0.25, 0.25, 0.25]], "relaxed_in": "r²SCAN+rVV10", "starting_structure": "a measured one from the Crystallography Open Database"}, "values": {"mean_linear_thermal_expansion_at_300_K_by_PBEsol_in_10⁻⁶/K": 14.2, "mean_linear_thermal_expansion_from_300_to_1000_K_by_PBEsol_in_10⁻⁶/K": 14.7, "mean_Grüneisen_parameter_at_300_K_by_PBEsol": 1.35, "thermal_pressure_coefficient_at_300_K_by_PBEsol_in_MPa/K": 2.06, "Reuss_bulk_modulus_at_300_K_by_PBEsol_in_GPa": "46.4 (and 49.5 at 0 K without vibrations)", "heat_capacity_at_constant_pressure_at_300_K_by_PBEsol_in_J/(K·mol_of_atoms)": 24.7, "volume_at_300_K_with_vibrations_by_PBEsol_in_Å³_per_atom": "26.57 (and 26.20 without them)", "mean_linear_thermal_expansion_at_300_K_in_the_full_quasi-harmonic_approximation_by_PBEsol_in_10⁻⁶/K": 15.9, "share_of_the_positive_part_of_the_expansion_at_300_K_that_modes_with_a_negative_Grüneisen_parameter_cancel_by_PBEsol_in_%": 13}, "notes_on_the_results": {"notes": ["Thermal expansion, quasi-harmonic to first order, in the DFT code with PBEsol, after relaxing the crystal again in that method, to 26.20 Å³ per atom. The phonons are frozen waves at 6 special wavevectors, in supercells of up to 12 atoms, with the crystal pulled and pushed by up to 0.8%. As a check, a set that samples the zone more coarsely (5 special wavevectors, in supercells of up to 8 atoms) gives a mean coefficient of 14.4 × 10⁻⁶/K and a mean Grüneisen parameter of 1.36. Both sets were chosen by the learned potentials PET-OMAD and PET-MAD, which give 12.5 and 16.9 × 10⁻⁶/K for the mean coefficient, on structures that the potentials relaxed and DFT didn't.", "At 300 K the mean linear coefficient is 14.2 × 10⁻⁶/K. The mean coefficient is 10.1 at 100 K, 13.5 at 200 K, 14.5 at 400 K, 14.6 at 500 K, 14.7 at 700 K and 14.8 at 1000 K, and averages 14.7 from 300 to 1000 K. By 1300 K its mean length has changed by over 1.7%, beyond which this first-order theory isn't trusted. At face value, and if the crystal stays solid, it gives 14.8 at 1300 K. The modes and the stiffness are kept as at 0 K, so a real crystal's coefficient usually rises further when hot.", "At 300 K the coefficient is the mean Grüneisen parameter, 1.35, times the heat capacity, 1.53 J/(K cm³), over three times the bulk modulus, 48.4 GPa by Reuss's bound, all at the volume that zero-point motion gives at 0 K. The first two multiply to the thermal pressure coefficient, by which the pressure rises at fixed volume: 2.06 MPa/K. The full quasi-harmonic approximation, which lets the crystal soften as it swells, gives 15.9 × 10⁻⁶/K, and in insulators tends to overshoot. Here the full approximation takes each frequency as a straight line in the strain. In our test on seven cubic crystals, a fifth to a third of its rise over the first-order value came from that simplification.", "The lowest third of the modes, at 48 cm⁻¹ on average and with 55% of their kinetic energy on I, have a Grüneisen parameter of −0.56, and add −2.0 × 10⁻⁶/K to the mean coefficient. For the middle third (123 cm⁻¹, 53% on Cu) those are 1.96 and 6.9, and for the highest (152 cm⁻¹, 52% on Cu) 2.70 and 9.3. In the coarser set of wavevectors the parameters differ from these by up to 0.06, and the frequencies by up to 3%. Modes with a negative Grüneisen parameter cancel 13% of what the rest adds. In the coarser set that share is 13%.", "Zero-point motion changes the static crystal's volume by +0.50%, and warming to 300 K by a further +0.90%, which makes 26.57 Å³ per atom. That takes the bulk modulus from the static crystal's 49.5 GPa to 46.4. The heat capacity at 300 K is 24.3 J/(K·mol of atoms) at constant volume, and 24.7 at constant pressure.", "The calculated modes' frequencies follow, in cm⁻¹ at the volume of 0 K, with each one's Grüneisen parameter under an even pressure in brackets. At q = (1/6, 1/6, 1/6), which stands for 7.4% of the zone: 2 × 22 (−0.74), 56 (1.40), 2 × 144 (2.78), 155 (2.22). At L, which stands for 3.7% of the zone: 2 × 37 (−1.68), 114 (1.25), 2 × 148 (2.83), 150 (2.43). At q = (1/2, 1/6, 1/6), which stands for 22.2% of the zone: 41 (−0.94), 46 (−0.12), 89 (1.58), 148 (2.67), 148 (2.83), 153 (2.31). At q = (1/2, 1/2, 1/6), which stands for 22.2% of the zone: 40 (−1.15), 56 (0.00), 105 (1.47), 145 (2.42), 148 (2.83), 155 (2.63). At q = (5/6, 1/6, 1/6), which stands for 22.2% of the zone: 50 (−1.25), 59 (−0.36), 118 (1.88), 140 (2.11), 152 (2.85), 156 (2.75). At q = (5/6, 1/2, 1/6), which stands for 22.2% of the zone: 53 (−0.64), 64 (0.09), 116 (1.74), 137 (2.21), 152 (2.84), 158 (2.70). Here q is in the reciprocal axes of the conventional cell.", "In DFT the crystal is stable at the wavevectors that were calculated, near the volume that zero-point motion gives it, and hasn't been tested elsewhere. It is stable throughout the zone in the learned potentials PET-OMAD, PET-MAD and PET-OMat, on structures that the potentials relaxed and DFT didn't. Left out are defects, melting and other changes of phase, and any anharmonicity beyond the modes' shift with strain."]}, "run_times": {"this_calculation": ["PBEsol single point, 66 runs: from 1 s (2 atoms, 6×6×6 k-mesh) to 2.0 min (12 atoms, 72 k-points) on 4 vCPUs (Intel Xeon), summing to 44 min.", "PBEsol relaxation (2 atoms, 6×6×6 k-mesh, 5 steps): 5 s on 4 vCPUs (Intel Xeon).", "The learned potential PET-OMAD, relaxation, and quasi-harmonic phonons in supercells (2-atom unit cell): 21 s on 4 vCPUs (AMD EPYC).", "The learned potential PET-MAD, relaxation, and quasi-harmonic phonons in supercells (2-atom unit cell): 32 s on 4 vCPUs (AMD EPYC).", "The learned potential PET-OMat, relaxation, and quasi-harmonic phonons in supercells (2-atom unit cell): 22 s on 4 vCPUs (AMD EPYC).", "Together these used 3.0 vCPU-hours."]}}